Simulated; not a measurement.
{"formula": "CH3Cl3Te", "space_group": "P2_1/c", "property": "lattice thermal conductivity", "of": {"temperature_K": 600}, "method": {"name": "the phonons' Boltzmann equation with three-phonon, four-phonon and isotope scattering, and wave-like tunnelling between branches, on forces from r²SCAN+rVV10", "program": "The DFT code, phono3py 4.13 and FourPhonon 1.3, with our own scripts for the force constants", "known_error": "In our tests near 300 K, some in PBEsol, crystals that were too anharmonic for this method or had imaginary modes came out at 0.3 to 4 times the measured value."}, "notes": ["An element's sites are numbered in the order in which the structure lists them.", "Wavevectors q are in the reciprocal axes of the conventional cell.", "The values leave out spin–orbit coupling.", "The remaining notes are on the crystal's structure and ground state.", "The gap in r²SCAN+rVV10 is typically 20 to 30% too narrow, by our tests."], "caution": "Some of these results are doubtful; see the notes after them.", "structure": {"cell": {"a": 10.332, "b": 6.287, "c": 10.613, "beta": 121.32}, "sites": [["C", "4e", 0.2196, 0.0409, 0.0411], ["H", "4e", 0.1731, 0.582, 0.4567], ["H", "4e", 0.132, 0.1426, 0.0363], ["H", "4e", 0.3061, 0.1335, 0.037], ["Te", "4e", 0.3254, 0.6186, 0.7473], ["Cl", "4e", 0.1569, 0.0359, 0.3119], ["Cl", "4e", 0.1596, 0.5835, 0.1445], ["Cl", "4e", 0.4964, 0.2467, 0.3648]], "relaxed_in": "r²SCAN+rVV10", "starting_structure": "a measured one from the Crystallography Open Database"}, "values": {"conductivity_W_per_m_K": null}, "ground_state": {"method": "r²SCAN+rVV10", "program": "dft", "energy_above_hull_meV_per_atom": 8, "magnetic_order": "none"}, "notes_on_the_results": {"notes": ["The conductivity isn't settled, since at 600 K the calculated widths of its phonons are on average 90.4% of their frequencies, counting none as over 100%, and we trust this perturbation theory only up to 8%. Without four-phonon scattering, whose calculated rates are unsure once they are so high, the mean width would be 33.3%. The fitted force constants give no imaginary phonon.", "The mesh of phonons is too coarse for it. Much of the heat would pass by tunnelling between modes, which this method overestimates in a crystal of weakly bound layers, chains or molecules. The solution itself came to 1.58 W/(m K), as a mean over directions. That and the figures below may be far off, and count as no values. In our tests, crystals that were too anharmonic mostly came out at 0.4 to 0.9 times their measured conductivities, but CuI at 4 times. The force constants were fitted to the forces in 70 randomly displaced supercells, with Born charges found by perturbation theory with r²SCAN.", "By direction, the solution came to 2.05 W/(m K) along a, 1.72 along b and 1.25 along c, and its principal values are 0.97, 1.72 and 2.05. The lowest lies 1° from the normal to a and b. The lowest isn't settled, since much of it is tunnelling between modes, which this method overestimates across weakly bound layers or chains. The middle principal value, 1.72, may be too high, since 100% of it is tunnelling between modes, which this method overestimates across weakly bound chains or molecules.", "The heat capacity is 1.73 MJ/(m³ K). In displacements as large as classical thermal motion's, the cubic forces are 25% of the harmonic ones. The strongest bonds set that figure, which says little of a loosely held atom. Over all the modes, most of which carry little heat, the phonons' widths are on average 90.4% of their frequencies, and would be 33.3% without four-phonon scattering. Four-phonon collisions make 89% of the scattering of those that carry the heat.", "Half of the heat is carried by phonons below 28 cm⁻¹, and nine tenths below 342, in a spectrum that reaches 3182 and whose widest gap runs from 1425 to 3052. Half is carried by free paths of over 0.14 nm, in modes that hold 0.38% of the heat capacity. Half is carried by phonons that are faster than 1.3 km/s, and half by those that live longer than 0.11 ps. These medians follow whichever modes still carry the heat, so more scattering can raise them.", "By frequency, in steps of 50 cm⁻¹ from zero, the shares of the heat are 55, 4, 1, 1, 0, 0 and 39%. By branch, counted from the lowest at each wavevector, the first 6 carry 17, 19, 15, 1, 1 and 0%, and the other 90 together 47%.", "These are the 8 modes with the largest shares of the heat on this mesh of 175 wavevectors, each with its number of equivalent wavevectors, its frequency, speed and lifetime, and their joint share: branch 1 at q = (0, 0, 1/5), ×2, 10 cm⁻¹, 1.5 km/s, 0.71 ps, 8.3%; branch 3 at q = (1/5, 0, 0), ×2, 19 cm⁻¹, 2.4 km/s, 0.18 ps, 5.3%; branch 2 at q = (0, 0, 1/5), ×2, 11 cm⁻¹, 1.5 km/s, 0.42 ps, 4.9%; branch 1 at q = (1/5, 0, −1/5), ×2, 10 cm⁻¹, 1.4 km/s, 0.35 ps, 3.9%; branch 3 at q = (1/5, 0, −1/5), ×2, 20 cm⁻¹, 2.6 km/s, 0.11 ps, 3.8%; branch 2 at q = (1/5, 0, 0), ×2, 9 cm⁻¹, 1.3 km/s, 0.29 ps, 2.8%; branch 3 at q = (0, 0, 1/5), ×2, 19 cm⁻¹, 2.5 km/s, 0.08 ps, 2.7%; branch 2 at q = (1/5, 0, −1/5), ×2, 11 cm⁻¹, 1.4 km/s, 0.21 ps, 2.2%. The modes nearest Γ also stand for the longer waves that the mesh misses, so their shares, and those of the lowest frequencies, depend on the mesh. The four-phonon rates are sampled at random, so the lifetime and share of a mode that is scattered mostly that way can be far off.", "It would be 4% higher without four-phonon scattering, the same with one isotope of each element, and the same by relaxation times, which treat every collision as resisting the flow. Tunnelling between modes gives 100% of it, or 1.6 W/(m K), which is left out of the shares of the heat above. In grains of 100 nm, whose walls scatter every phonon, it is 1.58 W/(m K), or 100% as much. That includes 1.6 W/(m K) of tunnelling, which was calculated again with the walls' scattering added to the modes' widths. Of the heat in those grains, tunnelling aside, half is carried below 29 cm⁻¹ and nine tenths below 342, and the lowest three branches carry 51%. Tunnelling isn't calculated again for the mean values without four-phonon scattering and with one isotope of each element, but is held at 1.6 W/(m K).", "By the fitted force constants, the lowest optical mode at Γ is 28 cm⁻¹, with 51% of its kinetic energy on Cl (28% on Cl2 and 17% on Cl1) and 39% on Te; and the lowest mode of the waves that double the cell, at q = (1/2, 0, 0), is 13 cm⁻¹, moving the atoms mostly along b, with 50% of its kinetic energy on Te and 45% on Cl (18% on Cl1 and 15% on Cl2). Under 40 cm⁻¹ the fit can be off by tens of cm⁻¹, and can hide a weak instability. A mode can be low because its atoms are heavy, so these shares needn't show which atom is held most loosely.", "At 600 K its phonons are strongly damped. Heat then also shifts their frequencies, which is left out, and can change the value by a third or more. The widths and the four-phonon share may be too high, and the conductivity too low, since the crystal has stiff bonds, with phonons up to 3182 cm⁻¹, and where such bonds swing, as in a molecular ion, this method can overstate four-phonon scattering. Hydrogen's zero-point motion is large, and its effect on the force constants is left out. In our test, r²SCAN gave LiH 1.5 times its measured conductivity, and NaH 3 times a pressed pellet's.", "Its harmonic spectrum, by frozen waves, leaves it unsettled whether any mode is imaginary."]}, "run_times": {"this_property": ["Drawing of randomly displaced supercells: 3 s on 4 vCPUs (Intel Xeon).", "r²SCAN+rVV10 single point, 74 runs: from 7 s (96 atoms, 1 k-point) to 32 s (160 atoms, 4 k-points) on 16 vCPUs (AMD EPYC), summing to 19 min.", "r²SCAN DFPT permittivity and Born charges with their ground state (32 atoms, 24 k-points, further k-points of its own for the field's response): 21 s on 16 vCPUs (AMD EPYC).", "phono3py and FourPhonon, phonon Boltzmann transport with three-phonon scattering and randomly sampled four-phonon processes, after a fit of force constants to given forces (32 atoms, 175 three-phonon q-points): 9.1 min on 16 vCPUs (Intel Xeon).", "Together these used 7.5 vCPU-hours."]}}